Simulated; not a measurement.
{"formula": "Ag4InBi", "space_group": "F-43m", "property": "Bader charges", "method": {"name": "r²SCAN, with Bader's analysis of the density", "program": "our DFT code", "known_error": "In our tests on over 100 crystals, our DFT code's and VASP's mean charges of an element differed by 0.01 e in the median, and by about 0.3 e at most, in perchlorates, where our DFT code's match a calculation with all the electrons."}, "notes": ["A Bader charge is not an oxidation state: in a salt it's usually smaller, and in an alloy it also counts how the atoms share the space.", "Our own script averages the atoms' charges, and gives any maximum of the density on a bond between two like atoms of a non-metal or metalloid to those atoms.", "Electrons between the atoms, as in an electride, count as an atom's unless the density has a maximum there.", "The values leave out spin–orbit coupling."], "structure": {"cell": {"a": 7.941}, "sites": [["Ag", "16e", 0.6252, 0.6252, 0.6252], ["In", "4a", 0, 0, 0], ["Bi", "4c", 0.25, 0.25, 0.25]], "relaxed_in": "r²SCAN", "starting_structure": "a calculated one from the Alexandria database"}, "values": {"mean_charges_e": {"Ag": -0.12, "In": 0.36, "Bi": 0.13}, "mean_basin_volumes_Å3": {"Ag": 18.8, "In": 22.8, "Bi": 27.2}}, "ground_state": {"method": "r²SCAN", "program": "our DFT code", "energy_above_hull_meV_per_atom": 95, "magnetic_order": "none"}, "run_times": {"this_property": ["Our DFT code, r²SCAN single point with Bader charges (6 atoms, 9×9×9 k-mesh): 10 s on 4 vCPUs (AMD EPYC)."]}}